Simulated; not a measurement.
{"formula": "Al(NH3)2F3", "space_group": "C2/m", "property": "relaxed structure and formation energy", "method": {"name": "r²SCAN+rVV10", "program": "dft", "known_error": "On molecular and organic crystals with hydrogen in our tests, none with a Hubbard U, it put 14 formation energies 0.1 eV per atom below their measured enthalpies, and made volumes 5% too small, on average. Its competing phases and elements may have used any of our builds. Put on one zero, their energies agreed within 0.13 meV per atom in nine of ten, but about one magnetic run in fifty ended in another state."}, "notes": ["A learned potential took the relaxation's first steps, and DFT finished it. No distortion of lower symmetry was looked for, except any that an order of spins or orbitals brings, so the crystal may be unstable against one.", "The hull is built from a list of measured and predicted phases of these elements, in the same method. Most of those were relaxed by a learned potential and then loosely by DFT, which in a few left the potential's cell as it was.", "The formation energy leaves out zero-point energy, which matters with so much hydrogen, and in our tests those of compounds rich in N–H bonds lay 0.06 to 0.19 eV per atom below their measured enthalpies.", "A label such as H1 counts that element's sites, in the structure's order.", "The formation energy is relative to fcc Al, N₂ molecules, H₂ molecules and F₂ molecules.", "Our list of phases has no other structure of this formula, so none was compared.", "The gap in r²SCAN+rVV10 is typically 20 to 30% too narrow, by our tests."], "values": {"formation_energy_eV_per_atom": -1.594, "energy_above_hull_meV_per_atom": 3, "cohesive_energy_eV_per_atom": 4.1, "band_gap_eV": 6.78, "gap_is_direct": true, "least_direct_gap_eV": 6.78, "density_g_per_cm3": 2.14, "volume_Å3_per_atom": 7.63, "magnetic_order": "none", "dimensions_of_bonding": 1, "is_polar": false, "nearest_neighbours_Å": {"N–H": 1.02, "Al–F": 1.77}, "neighbours": {"Al": "4 F (2 at 1.77 and 2 at 1.87 Å) and 2 N at 1.99 Å [AlF₄N₂ octahedron]", "N": "3 H at 1.02 Å and 1 Al at 1.99 Å", "H1": "1 N at 1.02 Å, facing 2 F at 2.39 Å (N–H···F 119°)", "H2": "1 N at 1.02 Å, facing 1 F at 1.90 Å (N–H···F 163°)", "F1": "2 Al at 1.87 Å (180° apart)", "F2": "1 Al at 1.77 Å"}, "shortest_distances_of_other_pairs_Å": {"Al–Al": 3.75}, "lowest_mixture_of_other_formulas": [{"formula": "Al(NH3)3F3", "space_group": "P2_1/c", "share_of_atoms": 0.667, "formation_energy_eV_per_atom": -1.305, "structure_is_by_analogy": true}, {"formula": "Al(NH3)F3", "space_group": "Aem2", "share_of_atoms": 0.333, "formation_energy_eV_per_atom": -2.182, "structure_is_by_analogy": true}], "energy_above_that_mixture_meV_per_atom": 3}, "structure": {"cell": {"a": 9.75, "b": 3.748, "c": 6.767, "beta": 132.24}, "sites": [["Al", "2a", 0, 0, 0], ["N", "4i", 0.276, 0, 0.2784], ["H", "4i", 0.3309, 0, 0.47], ["H", "8j", 0.1658, 0.2864, 0.7356], ["F", "2b", 0, 0.5, 0], ["F", "4i", 0.0122, 0, 0.75]], "relaxed_in": "r²SCAN+rVV10", "before_relaxation": {"source": "a calculated one from the Materials Project", "space_group": "C2/m", "cell": {"a": 10.247, "b": 3.78, "c": 7.334, "beta": 132.91}, "sites": [["Al", "2a", 0, 0, 0], ["N", "4i", 0.2696, 0, 0.2659], ["H", "4i", 0.3229, 0, 0.4448], ["H", "8j", 0.1759, 0.2866, 0.7489], ["F", "2b", 0, 0.5, 0], ["F", "4i", 0.0113, 0, 0.7661]]}}, "notes_on_the_results": {"notes": ["Through its 2 N and 4 F, Al shares corners with 2 Al (Al–F–Al 180°).", "The strongest bonds, judged by their lengths, form chains, and the shortest contact between those is H–F at 1.90 Å. Between atoms other than H it is N–F at 2.89 Å.", "No moments survive from a start with parallel spins.", "The band gap is direct, at Γ."]}, "run_times": {"relaxation_and_ground_state": ["r²SCAN+rVV10 single point (12 atoms, 96 k-points, spin-polarised): 6 s on 4 vCPUs (Intel Xeon).", "r²SCAN+rVV10 relaxation, 2 runs (12 atoms): 8 s (450 k-points, 2 steps) and 10 s (96 k-points, 9 steps) on 16 vCPUs (Intel Xeon).", "r²SCAN+rVV10 single point with band energies (12 atoms, 96 k-points, bands at 183 k-points): 3 s on 16 vCPUs (AMD EPYC).", "r²SCAN+rVV10 single point with band energies (12 atoms, 96 k-points, bands at 5 k-points): 4 s on 4 vCPUs (Intel Xeon).", "Together these used 6.3 vCPU-minutes."]}}